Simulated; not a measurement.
{"formula": "BaIr6Ga12", "space_group": "R-3m", "property": "optical response and colour of a metal", "method": {"name": "r²SCAN", "program": "dft", "known_error": "In our tests on 21 metals, its reflectance near 633 nm missed the measured one by 4 percentage points in the median, but by 19 to 28 in copper, TiN and AuAl₂, and in an earlier test by 38 in VN."}, "notes": ["The spectrum is that of independent particles, without local fields or spin–orbit coupling. The free electrons' damping isn't calculated, but taken as 0.1 eV. The transitions between bands are smeared by 0.1 eV, and their lifetimes, which would smooth peaks and dips, are left out.", "A reflectance is a flat surface's at normal incidence, and the colour is that of its mirror reflection in daylight. They and ε are means over polarisations. The film is free-standing and has that mean ε, and the sunlight is AM1.5G. The sphere is far smaller than the wavelength, and a value for a range is a mean over photon energy. The dip is the lowest clear local minimum from 390 to 750 nm, and its place is only rough.", "The lowest plasmon is taken as the first energy at which ε₁ rises through zero with an ε₂ under 2, or under 5 if that zero is sharp. The strongest peak of energy loss can lie far higher. Over 8 eV ε₁ often grazes zero, so the plasmon can be many eV wide, and another zero could have counted. Its energy hasn't been tested against measurement."], "structure": {"cell": {"a": 11.491, "c": 8.609}, "sites": [["Ba", "3a", 0, 0, 0], ["Ir", "18h", 0.1366, 0.8634, 0.5928], ["Ga", "18g", 0.3823, 0, 0.5], ["Ga", "18h", 0.096, 0.904, 0.3183]], "relaxed_in": "r²SCAN", "starting_structure": "a calculated one from the Alexandria database"}, "values": {"unscreened_plasma_energy_of_free_electrons_eV": 3.41, "least_unscreened_plasma_energy_over_polarisations_eV": 2.93, "polarisation_of_plasmon_and_onset": "across c", "lowest_plasmon_eV": 15.2, "interband_onset_eV": null, "reflectance_percent": {"450 nm": 47, "550 nm": 49, "633 nm": 45, "650 nm": 45}, "permittivity_at_633_nm": {"ε1": 7.9, "ε2": 16}, "dip_in_reflectance": {"wavelength_nm": 740, "reflectance_percent": 41}, "interband_ε2": {"0.5 eV": 51, "0.75 eV": 35, "1 eV": 30, "1.25 eV": 22, "1.5 eV": 13, "2 eV": 17, "3 eV": 13, "5 eV": 11}, "colour_CIELAB": {"L*": 75, "a*": -3, "b*": 1, "C*": 3}, "sunlight_absorbed_by_an_opaque_piece_percent": 48, "daylight_through_a_10_nm_film_percent": 25, "width_of_hyperbolic_range_eV": 0.0, "absorption_of_a_small_sphere_in_water_um2_per_um3": {"400 to 700 nm": 14, "700 to 1350 nm": 7.3}, "mean_interband_ε2_from_800_to_2500_nm": 29}, "ground_state": {"method": "r²SCAN", "program": "dft", "energy_above_hull_meV_per_atom": 1, "magnetic_order": "none"}, "notes_on_the_results": {"notes": ["The free electrons' plasma energy is 3.41 eV (3.6 across c and 2.9 along c). The plasmon is given for light polarised across c, where the crystal conducts best. That polarisation's ε₁ first rises through zero at 1.44 eV, but with an ε₂ of 14 that is too damped to count as a plasmon. The lowest zero that is sharp, or has little loss, is the plasmon at 15.20 eV.", "Up to 8 eV, the mean ε₂ of the transitions between bands has a local peak of 19 at 2.2 eV. For light polarised across c, the ε₂ of the transitions between bands is already over 1 at 0.3 eV, the lowest energy that is looked at, so no onset is given. A clear window, in which it stays under 1 just above the plasmon, is looked for only where the plasmon lies under 5 eV.", "Between 0.5 and 5 eV, a small sphere of it in water absorbs with its most prominent peak at 1.50 eV, where its cross-section for each volume is 11 μm² per μm³ and ε is −1.3 + 13i for the polarisation that absorbs most. By 5 eV that cross-section has risen further, to 45. The sphere's plasmon needs ε₁ near −3.5 and a small ε₂.", "From 2.90 eV to 3.25 eV, ε₁ is negative for one polarisation and positive for another, and that is the widest of several such stretches. But to count as hyperbolic it has to be larger in size than ε₂ in both, and no such range is 0.05 eV wide. Within that stretch it comes nearest at 3.12 eV, where ε is −0.90 + 12i across c and 5.0 + 11i along c."]}, "run_times": {"this_property": ["r²SCAN single point with independent-particle optics (19 atoms, 6×6×6 k-mesh, 268 bands, k·p interpolation between the k-points): 66 s on 16 vCPUs (AMD EPYC)."]}}